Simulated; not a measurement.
{"formula": "ZrN", "space_group": "Fm-3m", "property": "the elastic constants, and the bulk, shear and Young's moduli", "method": {"name": "small strains, starting from the crystal as relaxed in revPBE+D3", "program": "our DFT code", "run_in": "revPBE+D3", "as_run": ["Our DFT code strained the relaxed crystal, in revPBE+D3."], "in_general": "The cell is strained slightly along each independent direction, its atoms are relaxed, and the elastic constants are read from the stresses, in the ground state's own method and magnetic order. The moduli are Hill's means for a dense polycrystal at 0 K. They say how a perfect crystal gives at first, and nothing of when it yields or breaks. Our DFT code, VASP or ABINIT gives the forces and stresses, and our own scripts fit the constants to them. Outside our DFT code they also relax the atoms, and they correct VASP's stress for its cutoff."}, "notes": ["Our DFT code strained the relaxed crystal, in revPBE+D3."], "structure": {"cell": {"a": 4.543}, "sites": [["Zr", "4a", 0, 0, 0], ["N", "4b", 0.5, 0.5, 0.5]], "relaxed_in": "revPBE+D3", "starting_structure": "a measured one from the Crystallography Open Database"}, "values": {"bulk_modulus_in_GPa": 267, "shear_modulus_in_GPa": 161, "Young's_modulus_in_GPa": 402}, "notes_on_the_results": {"notes": ["Elastic constants in GPa (atoms relaxed under strains of about 2%): C₁₁ = 598, C₁₂ = 102, C₄₄ = 120.", "A polycrystal, by Hill's mean: bulk modulus 267 GPa, shear modulus 161 GPa, Young's modulus 402 GPa, Poisson's ratio 0.25."]}, "run_times": {"this_calculation": ["Our DFT code, revPBE+D3 relaxation in a fixed cell for the elastic constants, 2 runs (2 atoms, 25×25×25 k-mesh, 1 step): 3 to 5 s each on 16 vCPUs."]}}